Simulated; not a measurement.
{"material": "VIr on AlN(0001)", "family": "contacts to nitride semiconductors", "design": {"semiconductor": "AlN", "face": "(0001)", "contact": "VIr"}, "name": "VIr on AlN(0001)", "semiconductor": "AlN", "semiconductor_face": "(0001)", "contact": "VIr", "contact_structure": "relaxed from COD 2310206", "contact_space_group": "Cmmm", "spin": "none, so any magnetic order is left out", "terminating_element": null, "segregated_element": null, "method": "Periodic cells of alternating semiconductor and contact, each with two interfaces and its own orientation of the contact, which takes the strain. The learned potential PET-MAD chose each cell's endings and arrangement. Our DFT code then relaxed all but the semiconductor's middle in r²SCAN (PAW, 480 eV). A barrier joins r²SCAN's Fermi level to the bulk's HSE06 band edges through the electrostatic potential in that middle, with spin–orbit coupling in the valence edge. It is the named face's, and the interface energy is the mean of that face's and the opposite one's. The interface energy is against the bulk semiconductor and the strained contact, whose strain energy is the learned potential's, at the chemical potentials given, which are in the middle of any range that is left free, and against the pure element for any added atoms. That with no reservoir has each cell at the potentials that favour it least, of those that the two crystals allow. A relaxation has settled once its forces are under 0.12 eV/Å and the next step promises under 0.03 eV, or once they are under 0.35 eV/Å and two steps have gained under 0.03 eV.", "check_against_measurements": {"summary": "This method failed its comparison with measurements on such contacts. Against published electron barriers of 13 contacts on GaN and AlN, it was 1.16 eV off (root mean square), though studies of n-type and p-type layers differ by more than that among themselves. Within one study, the difference between two contacts was 1.00 eV off, which is worse than the 0.42 eV of predicting none. AlGaN₂, BN, most compounds and interface energies are unchecked. That comparison came before the search was made to favour stoichiometric faces, and a rerun of most of its cases was still worse than predicting none. The calculated gaps of GaN and AlN are 3.15 and 5.61 eV, against a measured 3.43 (Liu et al., MRS Proceedings) and 6.02 (Physical Review B 82, 075208, 2010). So these values are this method's, and aren't known to be a real contact's.", "properties": {}}, "notes": ["on this polar face the barrier is rough, as the potential's slope in the semiconductor's middle is followed in a straight line to the face", "every interface is clean and at 0 K; the search lets the outer 3 to 4 Å of each crystal mix, which for a reactive metal can take up most or all of the contact, as that may be only 11 Å thick", "the search is short and can miss the lowest arrangement, and the barriers have no image lowering or band bending", "the k-mesh is shifted to leave out the zone's centre, so states at a band's very edge aren't sampled; a negative barrier means that the Fermi level lies in the band, and its size is rough", "VASP supplied the band edges' small steps from the k-mesh to the true extrema, and the spin–orbit shift", "in choosing the cells, any more or less N than a stoichiometric face has was priced at whichever end of the semiconductor's range of chemical potentials favours it least", "the search could add or remove outer atoms, so the element that meets the contact needn't be the one that usually ends this face"], "electron_barrier_eV": 3.27, "hole_barrier_eV": 2.34, "hse06_band_gap_eV": 5.61, "interface_energy_J_per_m2": 2.11, "interface_energy_with_no_reservoir_J_per_m2": 2.36, "values_are": "means over the cells", "cells_without_a_result": 0, "barrier_standard_error_eV": 0.16, "barrier_standard_error_is": "from the 0.27 eV by which such a contact's cells usually scatter", "chemical_potentials_against_the_elements_eV": {"Al": -1.63, "N": -1.63, "V": -0.61, "Ir": -0.61}, "cells": [{"contact_face": "(110)", "contact_strains_percent": [5.4, -4.3], "area_angstrom2": 25.1, "formula": "Al27Ir13N27V11", "electron_barrier_eV": 3.34, "hole_barrier_eV": 2.27, "interface_energy_J_per_m2": 2.24, "rough_electron_barrier_at_the_opposite_face_eV": 2.23, "k_mesh": [6, 6, 1], "largest_force_eV_per_angstrom": 0.102, "relaxation_settled": true, "thickest_mixed_layer_angstrom": 0.0, "contact_atoms": 24, "contact_atoms_over_3.6_angstrom_from_the_semiconductors": 16, "structure_from_the_learned_potential": {"lattice_angstrom": [[0.0, 5.38, 0.0], [-4.659, -2.69, 0.0], [0.271, 1.108, 35.837]], "species": ["V", "V", "Ir", "Ir", "Ir", "Ir", "V", "V", "N", "N", "N", "Al", "Al", "Al", "N", "N", "N", "Al", "Al", "Al", "N", "N", "N", "Al", "Al", "Al", "N", "N", "N", "Al", "Al", "Al", "N", "N", "N", "Al", "Al", "Al", "N", "N", "N", "Al", "Al", "Al", "N", "N", "N", "Al", "Al", "Al", "N", "N", "N", "Al", "Al", "Al", "N", "N", "N", "Al", "Al", "Al", "Ir", "V", "Ir", "Ir", "Ir", "Ir", "V", "V", "V", "V", "Ir", "Ir", "Ir", "Ir", "V", "V"], "cartesian_positions_angstrom": [[-3.16, -1.499, -14.47], [-0.924, -0.199, -14.444], [-0.803, 2.562, -14.333], [-3.254, 1.336, -14.366], [-4.587, -1.928, -12.396], [-2.453, -0.259, -12.38], [-2.063, 2.439, -12.249], [-4.665, 0.895, -11.785], [-4.626, 2.606, -10.27], [-1.522, 2.703, -10.269], [-3.173, 0.05, -10.25], [-1.61, -0.868, -9.699], [-4.665, -0.965, -9.683], [-3.062, 1.809, -9.603], [-1.56, -0.892, -7.805], [-0.002, 1.779, -7.796], [-3.098, 1.798, -7.754], [-3.109, -0.008, -7.166], [-1.542, 2.696, -7.165], [-0.009, -0.003, -7.162], [-3.108, -0.005, -5.284], [-0.003, -0.002, -5.281], [-1.549, 2.692, -5.283], [-0.001, 1.792, -4.668], [-1.554, 4.482, -4.668], [-3.105, 1.792, -4.674], [0.0, 1.793, -2.781], [-1.553, 4.483, -2.781], [-3.106, 1.793, -2.781], [-3.106, 0.0, -2.193], [0.0, 0.0, -2.193], [-1.553, 2.69, -2.193], [-3.106, 0.0, -0.294], [0.0, 0.0, -0.294], [-1.553, 2.69, -0.294], [0.0, 1.793, 0.294], [-1.553, 4.483, 0.294], [-3.106, 1.793, 0.294], [0.0, 1.793, 2.193], [-1.553, 4.483, 2.193], [-3.106, 1.793, 2.193], [-3.106, 0.0, 2.781], [0.0, 0.0, 2.781], [-1.553, 2.69, 2.781], [-3.106, 0.0, 4.677], [-0.0, 0.0, 4.688], [-1.554, 2.69, 4.69], [0.005, 1.796, 5.267], [-1.558, 4.488, 5.269], [-3.108, 1.787, 5.269], [-3.109, 1.78, 7.179], [-1.562, -0.885, 7.178], [-4.648, -0.89, 7.173], [-1.554, 2.692, 7.727], [-4.658, -2.684, 7.741], [-3.109, -0.001, 7.789], [-1.558, 2.699, 9.608], [-4.654, 2.699, 9.635], [-3.108, -0.008, 9.773], [-1.511, 4.465, 10.265], [-0.057, 1.794, 10.312], [-3.096, 1.825, 10.285], [-0.736, 1.237, 12.747], [-3.051, -0.122, 12.736], [-0.733, 3.889, 12.707], [-3.072, 2.55, 12.739], [-3.884, -1.383, 14.957], [-1.545, -0.074, 14.951], [-1.526, 2.606, 14.757], [-3.844, 1.287, 14.81], [-2.916, -0.367, 17.156], [-0.602, 0.961, 17.163], [-2.921, 2.351, 17.017], [-0.583, 3.661, 17.005], [-2.106, 0.921, 19.262], [-4.414, -0.457, 19.256], [-4.42, 2.25, 19.222], [-2.057, 3.592, 19.293]]}, "structure_relaxed_in_r2scan": {"lattice_angstrom": [[0.0, 5.38, 0.0], [-4.659, -2.69, 0.0], [0.158, 1.251, 35.793]], "species": ["V", "V", "Ir", "Ir", "Ir", "Ir", "V", "V", "N", "N", "N", "Al", "Al", "Al", "N", "N", "N", "Al", "Al", "Al", "N", "N", "N", "Al", "Al", "Al", "N", "N", "N", "Al", "Al", "Al", "N", "N", "N", "Al", "Al", "Al", "N", "N", "N", "Al", "Al", "Al", "N", "N", "N", "Al", "Al", "Al", "N", "N", "N", "Al", "Al", "Al", "N", "N", "N", "Al", "Al", "Al", "Ir", "V", "Ir", "Ir", "Ir", "Ir", "V", "V", "V", "V", "Ir", "Ir", "Ir", "Ir", "V", "V"], "cartesian_positions_angstrom": [[-3.141, -1.476, -14.454], [-0.842, -0.207, -14.479], [-0.786, 2.553, -14.326], [-3.221, 1.333, -14.355], [-4.557, -1.964, -12.395], [-2.43, -0.276, -12.409], [-2.026, 2.396, -12.242], [-4.633, 0.904, -11.791], [-4.629, 2.62, -10.239], [-1.525, 2.706, -10.26], [-3.162, 0.049, -10.222], [-1.603, -0.865, -9.692], [-4.66, -0.957, -9.684], [-3.065, 1.814, -9.602], [-1.557, -0.894, -7.78], [-0.002, 1.784, -7.775], [-3.096, 1.799, -7.732], [-3.108, -0.007, -7.173], [-1.541, 2.697, -7.166], [-0.006, -0.001, -7.168], [-3.106, -0.002, -5.275], [-0.002, -0.001, -5.273], [-1.547, 2.692, -5.271], [0.002, 1.792, -4.676], [-1.553, 4.483, -4.675], [-3.104, 1.793, -4.682], [0.0, 1.793, -2.781], [-1.553, 4.483, -2.781], [-3.106, 1.793, -2.781], [-3.106, 0.0, -2.193], [0.0, 0.0, -2.193], [-1.553, 2.69, -2.193], [-3.106, 0.0, -0.294], [0.0, 0.0, -0.294], [-1.553, 2.69, -0.294], [0.0, 1.793, 0.294], [-1.553, 4.483, 0.294], [-3.106, 1.793, 0.294], [0.0, 1.793, 2.193], [-1.553, 4.483, 2.193], [-3.106, 1.793, 2.193], [-3.106, 0.0, 2.781], [0.0, 0.0, 2.781], [-1.553, 2.69, 2.781], [-3.105, 0.003, 4.671], [-0.001, 0.001, 4.679], [-1.551, 2.69, 4.681], [0.007, 1.796, 5.274], [-1.557, 4.487, 5.274], [-3.107, 1.791, 5.274], [-3.108, 1.784, 7.17], [-1.559, -0.888, 7.168], [-4.648, -0.889, 7.17], [-1.553, 2.693, 7.745], [-4.658, -2.686, 7.756], [-3.104, 0.0, 7.799], [-1.554, 2.697, 9.619], [-4.654, 2.688, 9.64], [-3.106, -0.005, 9.743], [-1.524, 4.469, 10.286], [-0.04, 1.786, 10.304], [-3.093, 1.818, 10.292], [-0.723, 1.273, 12.746], [-3.058, -0.08, 12.854], [-0.688, 3.914, 12.726], [-3.06, 2.587, 12.743], [-3.874, -1.353, 14.928], [-1.539, -0.021, 14.917], [-1.502, 2.631, 14.75], [-3.824, 1.361, 14.89], [-3.021, -0.144, 17.079], [-0.695, 1.175, 17.081], [-3.006, 2.587, 17.058], [-0.673, 3.87, 17.028], [-2.169, 1.054, 19.233], [-4.498, -0.302, 19.221], [-4.479, 2.382, 19.21], [-2.134, 3.768, 19.322]]}}, {"contact_face": "(021)", "contact_strains_percent": [6.3, -6.3], "area_angstrom2": 25.1, "formula": "Al27Ir13N27V11", "electron_barrier_eV": 3.37, "hole_barrier_eV": 2.24, "interface_energy_J_per_m2": 1.95, "rough_electron_barrier_at_the_opposite_face_eV": 2.26, "k_mesh": [6, 6, 1], "largest_force_eV_per_angstrom": 0.022, "relaxation_settled": true, "thickest_mixed_layer_angstrom": 0.0, "contact_atoms": 24, "contact_atoms_over_3.6_angstrom_from_the_semiconductors": 16, "structure_from_the_learned_potential": {"lattice_angstrom": [[0.0, 5.38, 0.0], [-4.659, -2.69, 0.0], [1.7, -0.849, 35.82]], "species": ["Ir", "V", "V", "Ir", "Ir", "Ir", "V", "V", "N", "N", "N", "Al", "Al", "Al", "N", "N", "N", "Al", "Al", "Al", "N", "N", "N", "Al", "Al", "Al", "N", "N", "N", "Al", "Al", "Al", "N", "N", "N", "Al", "Al", "Al", "N", "N", "N", "Al", "Al", "Al", "N", "N", "N", "Al", "Al", "Al", "N", "N", "N", "Al", "Al", "Al", "N", "N", "N", "Al", "Al", "Al", "Ir", "Ir", "V", "Ir", "V", "Ir", "V", "Ir", "Ir", "V", "V", "Ir", "Ir", "V", "V", "Ir"], "cartesian_positions_angstrom": [[-1.907, 2.094, -14.292], [-4.235, -1.838, -14.518], [-4.259, 0.772, -14.518], [-1.729, -0.544, -14.298], [-3.702, -0.471, -12.44], [-4.041, 2.216, -12.424], [-1.565, 3.24, -12.2], [-1.593, 0.811, -11.796], [-1.558, 2.655, -10.256], [-3.024, 0.028, -10.248], [-0.087, 0.003, -10.279], [-3.162, 1.826, -9.69], [-4.605, -0.87, -9.712], [-1.558, 4.434, -9.588], [-3.12, 1.796, -7.797], [-4.648, -0.899, -7.814], [-1.549, 4.472, -7.744], [-4.654, -2.682, -7.157], [-1.551, 2.67, -7.171], [-3.112, 0.002, -7.168], [-3.108, -0.002, -5.284], [0.004, 0.0, -5.275], [-1.554, 2.679, -5.287], [0.0, 1.792, -4.667], [-1.553, 4.477, -4.676], [-3.105, 1.788, -4.667], [0.0, 1.793, -2.781], [-1.553, 4.483, -2.781], [-3.106, 1.793, -2.781], [-3.106, 0.0, -2.193], [0.0, 0.0, -2.193], [-1.553, 2.69, -2.193], [-3.106, 0.0, -0.294], [0.0, 0.0, -0.294], [-1.553, 2.69, -0.294], [0.0, 1.793, 0.294], [-1.553, 4.483, 0.294], [-3.106, 1.793, 0.294], [0.0, 1.793, 2.193], [-1.553, 4.483, 2.193], [-3.106, 1.793, 2.193], [-3.106, 0.0, 2.781], [0.0, 0.0, 2.781], [-1.553, 2.69, 2.781], [-3.102, -0.001, 4.689], [0.001, -0.001, 4.679], [-1.551, 2.69, 4.686], [0.001, 1.788, 5.266], [-1.546, 4.483, 5.273], [-3.108, 1.797, 5.27], [-1.539, 4.49, 7.181], [-4.658, -0.91, 7.17], [-3.121, 1.806, 7.178], [-3.107, 0.002, 7.727], [-1.549, 2.688, 7.739], [-0.004, 0.007, 7.792], [-3.092, 0.004, 9.609], [-1.547, 2.686, 9.635], [-0.015, 0.001, 9.771], [-1.596, 4.455, 10.27], [-4.627, -0.852, 10.312], [-3.086, 1.779, 10.282], [-2.561, -1.373, 12.692], [-0.228, 2.64, 12.743], [-0.204, -0.052, 12.736], [-2.56, 1.315, 12.742], [-3.334, -0.067, 14.716], [-1.0, 3.986, 15.011], [-3.329, 2.619, 14.747], [-0.951, 1.286, 15.016], [-3.228, 1.282, 16.933], [-0.818, -0.058, 17.196], [-0.819, 2.638, 17.215], [-3.214, -1.402, 16.961], [-1.694, 1.286, 19.219], [-4.005, 2.633, 19.223], [-4.02, -0.073, 19.258], [-1.664, 3.984, 19.251]]}, "structure_relaxed_in_r2scan": {"lattice_angstrom": [[0.0, 5.38, 0.0], [-4.659, -2.69, 0.0], [1.802, -0.809, 35.793]], "species": ["Ir", "V", "V", "Ir", "Ir", "Ir", "V", "V", "N", "N", "N", "Al", "Al", "Al", "N", "N", "N", "Al", "Al", "Al", "N", "N", "N", "Al", "Al", "Al", "N", "N", "N", "Al", "Al", "Al", "N", "N", "N", "Al", "Al", "Al", "N", "N", "N", "Al", "Al", "Al", "N", "N", "N", "Al", "Al", "Al", "N", "N", "N", "Al", "Al", "Al", "N", "N", "N", "Al", "Al", "Al", "Ir", "Ir", "V", "Ir", "V", "Ir", "V", "Ir", "Ir", "V", "V", "Ir", "Ir", "V", "V", "Ir"], "cartesian_positions_angstrom": [[-1.953, 2.076, -14.296], [-4.297, -1.872, -14.494], [-4.302, 0.759, -14.478], [-1.783, -0.572, -14.311], [-3.686, -0.459, -12.417], [-4.07, 2.226, -12.407], [-1.558, 3.254, -12.231], [-1.578, 0.854, -11.794], [-1.55, 2.66, -10.253], [-3.035, 0.023, -10.22], [-0.073, 0.01, -10.25], [-3.157, 1.825, -9.688], [-4.606, -0.87, -9.696], [-1.552, 4.439, -9.602], [-3.112, 1.802, -7.777], [-4.652, -0.895, -7.782], [-1.55, 4.474, -7.731], [-4.654, -2.683, -7.167], [-1.551, 2.676, -7.168], [-3.109, 0.007, -7.174], [-3.106, 0.002, -5.276], [0.002, 0.004, -5.272], [-1.552, 2.684, -5.272], [0.002, 1.794, -4.675], [-1.552, 4.482, -4.682], [-3.106, 1.793, -4.676], [0.0, 1.793, -2.781], [-1.553, 4.483, -2.781], [-3.106, 1.793, -2.781], [-3.106, 0.0, -2.193], [0.0, 0.0, -2.193], [-1.553, 2.69, -2.193], [-3.106, 0.0, -0.294], [0.0, 0.0, -0.294], [-1.553, 2.69, -0.294], [0.0, 1.793, 0.294], [-1.553, 4.483, 0.294], [-3.106, 1.793, 0.294], [0.0, 1.793, 2.193], [-1.553, 4.483, 2.193], [-3.106, 1.793, 2.193], [-3.106, 0.0, 2.781], [0.0, 0.0, 2.781], [-1.553, 2.69, 2.781], [-3.108, -0.002, 4.681], [-0.002, -0.001, 4.67], [-1.556, 2.689, 4.679], [-0.004, 1.787, 5.273], [-1.55, 4.484, 5.274], [-3.113, 1.795, 5.274], [-1.548, 4.484, 7.17], [-4.663, -0.909, 7.168], [-3.12, 1.8, 7.171], [-3.11, -0.001, 7.745], [-1.555, 2.686, 7.753], [-0.008, 0.0, 7.799], [-3.108, 0.0, 9.62], [-1.556, 2.683, 9.637], [-0.014, 0.002, 9.743], [-1.593, 4.46, 10.28], [-4.647, -0.86, 10.309], [-3.094, 1.776, 10.287], [-2.498, -1.382, 12.716], [-0.157, 2.642, 12.766], [-0.131, -0.034, 12.856], [-2.5, 1.338, 12.734], [-3.236, -0.065, 14.701], [-0.938, 3.98, 15.025], [-3.266, 2.615, 14.772], [-0.912, 1.306, 15.032], [-3.198, 1.293, 16.939], [-0.801, -0.039, 17.2], [-0.796, 2.656, 17.234], [-3.179, -1.381, 16.951], [-1.672, 1.308, 19.229], [-3.973, 2.648, 19.188], [-3.985, -0.064, 19.252], [-1.639, 3.999, 19.26]]}}, {"contact_face": "(010)", "contact_strains_percent": [-4.3, -5.4], "area_angstrom2": 58.5, "formula": "Al63Ir32N63V32", "electron_barrier_eV": 3.11, "hole_barrier_eV": 2.5, "interface_energy_J_per_m2": 2.13, "rough_electron_barrier_at_the_opposite_face_eV": 1.71, "k_mesh": [6, 4, 1], "largest_force_eV_per_angstrom": 0.15, "relaxation_settled": true, "thickest_mixed_layer_angstrom": 0.0, "contact_atoms": 64, "contact_atoms_over_3.6_angstrom_from_the_semiconductors": 48, "structure_from_the_learned_potential": {"lattice_angstrom": [[0.0, 5.38, 0.0], [-10.871, -2.69, 0.0], [-2.057, 1.545, 37.4]], "species": ["Ir", "Ir", "Ir", "Ir", "Ir", "Ir", "Ir", "Ir", "V", "V", "V", "V", "V", "V", "V", "V", "N", "N", "N", "N", "N", "N", "N", "Al", "Al", "Al", "Al", "Al", "Al", "Al", "N", "N", "N", "N", "N", "N", "N", "Al", "Al", "Al", "Al", "Al", "Al", "Al", "N", "N", "N", "N", "N", "N", "N", "Al", "Al", "Al", "Al", "Al", "Al", "Al", "N", "N", "N", "N", "N", "N", "N", "Al", "Al", "Al", "Al", "Al", "Al", "Al", "N", "N", "N", "N", "N", "N", "N", "Al", "Al", "Al", "Al", "Al", "Al", "Al", "N", "N", "N", "N", "N", "N", "N", "Al", "Al", "Al", "Al", "Al", "Al", "Al", "N", "N", "N", "N", "N", "N", "N", "Al", "Al", "Al", "Al", "Al", "Al", "Al", "N", "N", "N", "N", "N", "N", "N", "Al", "Al", "Al", "Al", "Al", "Al", "Al", "N", "N", "N", "N", "N", "N", "N", "Al", "Al", "Al", "Al", "Al", "Al", "Al", "Ir", "Ir", "Ir", "Ir", "Ir", "Ir", "Ir", "Ir", "V", "V", "V", "V", "V", "V", "V", "V", "Ir", "Ir", "Ir", "Ir", "Ir", "Ir", "Ir", "Ir", "V", "V", "V", "V", "V", "V", "V", "V", "Ir", "Ir", "Ir", "Ir", "Ir", "Ir", "Ir", "Ir", "V", "V", "V", "V", "V", "V", "V", "V"], "cartesian_positions_angstrom": [[-0.392, 1.49, -14.023], [-5.791, 1.489, -14.072], [-5.789, -1.188, -13.897], [-0.392, 4.193, -13.862], [-3.092, 1.488, -13.91], [-8.514, -1.186, -13.935], [-8.544, 1.504, -13.923], [-3.092, 4.173, -13.778], [-6.965, 0.233, -12.228], [-10.067, -2.458, -12.206], [-9.822, 0.075, -12.215], [-7.223, 2.767, -12.225], [-1.615, 2.753, -12.181], [-4.599, 2.739, -12.184], [-1.782, 0.192, -12.073], [-4.389, 0.195, -12.084], [-3.104, -0.005, -10.343], [-6.169, -0.01, -10.354], [-0.041, -0.009, -10.349], [-9.313, 0.001, -10.293], [-7.77, 2.692, -10.306], [-4.639, 2.685, -10.213], [-1.568, 2.683, -10.21], [-6.199, 1.782, -9.687], [-0.011, 1.783, -9.68], [-9.323, 1.783, -9.678], [-7.757, -0.905, -9.685], [-3.105, 1.776, -9.644], [-4.646, -0.926, -9.626], [-1.566, 4.452, -9.624], [-7.757, -0.893, -7.812], [-9.324, 1.797, -7.808], [-6.218, 1.788, -7.805], [-10.866, -0.903, -7.8], [-3.106, 1.782, -7.772], [-4.656, -0.892, -7.775], [-1.556, 4.487, -7.773], [-9.317, -0.002, -7.178], [-7.765, 2.69, -7.178], [-1.551, 2.682, -7.163], [-4.663, 2.682, -7.165], [-6.215, 0.003, -7.162], [-10.869, -2.688, -7.16], [-3.107, -0.0, -7.14], [-9.316, 0.0, -5.296], [-6.214, 0.0, -5.286], [-7.767, 2.69, -5.296], [-3.106, -0.004, -5.271], [-4.662, 2.688, -5.286], [0.001, -0.0, -5.284], [-1.552, 2.688, -5.284], [0.002, 1.794, -4.668], [-7.766, -0.898, -4.669], [-9.317, 1.792, -4.669], [-4.662, -0.899, -4.665], [-6.214, 1.794, -4.668], [-1.551, 4.481, -4.664], [-3.107, 1.793, -4.666], [0.0, 1.793, -2.781], [-7.765, -0.897, -2.781], [-9.318, 1.793, -2.781], [-4.659, -0.897, -2.781], [-6.212, 1.793, -2.781], [-1.553, 4.483, -2.781], [-3.106, 1.793, -2.781], [-9.318, 0.0, -2.193], [-6.212, 0.0, -2.193], [-7.765, 2.69, -2.193], [-3.106, 0.0, -2.193], [-4.659, 2.69, -2.193], [0.0, 0.0, -2.193], [-1.553, 2.69, -2.193], [-9.318, 0.0, -0.294], [-6.212, 0.0, -0.294], [-7.765, 2.69, -0.294], [-3.106, 0.0, -0.294], [-4.659, 2.69, -0.294], [0.0, 0.0, -0.294], [-1.553, 2.69, -0.294], [0.0, 1.793, 0.294], [-7.765, -0.897, 0.294], [-9.318, 1.793, 0.294], [-4.659, -0.897, 0.294], [-6.212, 1.793, 0.294], [-1.553, 4.483, 0.294], [-3.106, 1.793, 0.294], [0.0, 1.793, 2.193], [-7.765, -0.897, 2.193], [-9.318, 1.793, 2.193], [-4.659, -0.897, 2.193], [-6.212, 1.793, 2.193], [-1.553, 4.483, 2.193], [-3.106, 1.793, 2.193], [-9.318, 0.0, 2.781], [-6.212, 0.0, 2.781], [-7.765, 2.69, 2.781], [-3.106, 0.0, 2.781], [-4.659, 2.69, 2.781], [0.0, 0.0, 2.781], [-1.553, 2.69, 2.781], [-9.319, 0.001, 4.692], [-6.209, 0.001, 4.691], [-7.765, 2.689, 4.683], [-3.104, 0.0, 4.686], [-4.658, 2.689, 4.683], [-0.001, 0.001, 4.681], [-1.554, 2.691, 4.687], [-0.006, 1.79, 5.268], [-7.764, -0.9, 5.262], [-9.321, 1.799, 5.263], [-4.653, -0.9, 5.267], [-6.211, 1.799, 5.263], [-1.55, 4.485, 5.268], [-3.108, 1.793, 5.269], [-3.114, 1.795, 7.178], [-1.543, 4.488, 7.178], [-7.762, -0.901, 7.174], [-6.213, 1.804, 7.178], [-9.319, 1.806, 7.178], [-0.008, 1.786, 7.18], [-4.647, -0.903, 7.179], [-9.323, 0.006, 7.712], [-6.202, 0.004, 7.714], [-1.562, 2.696, 7.749], [-3.094, 0.003, 7.755], [-7.766, 2.689, 7.753], [-4.659, 2.688, 7.765], [-10.871, 2.689, 7.774], [-9.323, -0.002, 9.602], [-6.201, -0.006, 9.611], [-1.566, 2.692, 9.648], [-3.092, -0.004, 9.664], [-4.663, 2.678, 9.712], [-7.767, 2.679, 9.706], [-10.871, 2.682, 9.732], [-7.766, -0.859, 10.195], [-0.012, 1.835, 10.24], [-4.645, -0.875, 10.252], [-3.091, 1.786, 10.347], [-1.565, 4.456, 10.38], [-6.221, 1.745, 10.332], [-9.313, 1.736, 10.35], [-7.83, 3.003, 12.325], [-10.578, -2.364, 12.373], [-5.13, 3.035, 12.436], [-7.822, 0.35, 12.487], [-10.554, 0.347, 12.529], [-5.15, 0.362, 12.526], [-2.449, 0.381, 12.583], [-2.465, 3.082, 12.628], [-9.111, -1.064, 14.156], [-6.515, -1.046, 14.257], [-1.022, 1.672, 14.171], [-9.094, 1.742, 14.232], [-6.548, 1.732, 14.308], [-3.916, 4.389, 14.311], [-3.962, 1.713, 14.331], [-0.959, 4.422, 14.226], [-2.407, 0.349, 16.013], [-7.879, 0.336, 16.083], [-2.401, 3.037, 15.998], [-7.879, 3.041, 16.131], [-5.157, 0.346, 16.213], [-10.559, 0.34, 15.997], [-5.151, 3.041, 16.243], [-10.565, -2.337, 16.054], [-6.63, 1.684, 17.919], [-0.989, 4.379, 17.894], [-6.627, -0.99, 17.934], [-1.0, 1.698, 17.898], [-3.612, 1.692, 17.869], [-9.342, 1.683, 17.924], [-3.607, 4.386, 17.874], [-9.347, -0.991, 17.94], [-5.134, 0.346, 19.602], [-10.593, 0.349, 19.85], [-5.135, 3.034, 19.6], [-10.586, -2.343, 19.849], [-7.874, 0.348, 19.778], [-2.423, 3.036, 19.758], [-7.872, 3.034, 19.771], [-2.42, 0.348, 19.755], [-9.192, 1.68, 21.615], [-3.873, 4.397, 21.567], [-9.161, -0.987, 21.615], [-3.866, 1.674, 21.576], [-6.391, 1.675, 21.564], [-1.17, 4.394, 21.622], [-6.384, -0.985, 21.557], [-1.139, 1.678, 21.619]]}, "structure_relaxed_in_r2scan": {"lattice_angstrom": [[0.0, 5.38, 0.0], [-10.871, -2.69, 0.0], [-2.081, 1.549, 37.42]], "species": ["Ir", "Ir", "Ir", "Ir", "Ir", "Ir", "Ir", "Ir", "V", "V", "V", "V", "V", "V", "V", "V", "N", "N", "N", "N", "N", "N", "N", "Al", "Al", "Al", "Al", "Al", "Al", "Al", "N", "N", "N", "N", "N", "N", "N", "Al", "Al", "Al", "Al", "Al", "Al", "Al", "N", "N", "N", "N", "N", "N", "N", "Al", "Al", "Al", "Al", "Al", "Al", "Al", "N", "N", "N", "N", "N", "N", "N", "Al", "Al", "Al", "Al", "Al", "Al", "Al", "N", "N", "N", "N", "N", "N", "N", "Al", "Al", "Al", "Al", "Al", "Al", "Al", "N", "N", "N", "N", "N", "N", "N", "Al", "Al", "Al", "Al", "Al", "Al", "Al", "N", "N", "N", "N", "N", "N", "N", "Al", "Al", "Al", "Al", "Al", "Al", "Al", "N", "N", "N", "N", "N", "N", "N", "Al", "Al", "Al", "Al", "Al", "Al", "Al", "N", "N", "N", "N", "N", "N", "N", "Al", "Al", "Al", "Al", "Al", "Al", "Al", "Ir", "Ir", "Ir", "Ir", "Ir", "Ir", "Ir", "Ir", "V", "V", "V", "V", "V", "V", "V", "V", "Ir", "Ir", "Ir", "Ir", "Ir", "Ir", "Ir", "Ir", "V", "V", "V", "V", "V", "V", "V", "V", "Ir", "Ir", "Ir", "Ir", "Ir", "Ir", "Ir", "Ir", "V", "V", "V", "V", "V", "V", "V", "V"], "cartesian_positions_angstrom": [[-0.433, 1.459, -14.14], [-5.838, 1.459, -13.975], [-5.844, -1.221, -13.819], [-0.428, 4.151, -13.88], [-3.14, 1.438, -13.875], [-8.557, -1.17, -13.867], [-8.571, 1.52, -13.858], [-3.139, 4.099, -13.772], [-7.002, 0.249, -12.17], [-10.194, -2.395, -12.234], [-9.861, 0.094, -12.161], [-7.284, 2.79, -12.106], [-1.565, 2.634, -12.108], [-4.646, 2.696, -12.061], [-1.867, 0.139, -12.109], [-4.396, 0.151, -12.075], [-3.106, -0.008, -10.304], [-6.172, -0.015, -10.289], [-0.04, -0.034, -10.314], [-9.303, 0.014, -10.27], [-7.774, 2.707, -10.229], [-4.627, 2.695, -10.138], [-1.585, 2.688, -10.168], [-6.199, 1.782, -9.692], [-0.012, 1.771, -9.729], [-9.333, 1.793, -9.685], [-7.755, -0.89, -9.664], [-3.102, 1.764, -9.637], [-4.644, -0.908, -9.607], [-1.567, 4.46, -9.623], [-7.759, -0.89, -7.774], [-9.324, 1.797, -7.784], [-6.215, 1.787, -7.774], [-10.861, -0.904, -7.795], [-3.103, 1.777, -7.741], [-4.653, -0.889, -7.734], [-1.554, 4.486, -7.747], [-9.322, 0.001, -7.186], [-7.765, 2.688, -7.184], [-1.542, 2.677, -7.177], [-4.662, 2.68, -7.17], [-6.216, 0.007, -7.158], [-10.865, -2.683, -7.17], [-3.101, -0.001, -7.134], [-9.318, 0.001, -5.284], [-6.212, 0.001, -5.267], [-7.766, 2.692, -5.282], [-3.104, -0.003, -5.253], [-4.659, 2.687, -5.272], [0.004, 0.001, -5.274], [-1.547, 2.688, -5.276], [0.003, 1.793, -4.677], [-7.767, -0.896, -4.678], [-9.316, 1.792, -4.679], [-4.661, -0.9, -4.672], [-6.214, 1.795, -4.676], [-1.547, 4.48, -4.674], [-3.103, 1.795, -4.675], [0.0, 1.793, -2.781], [-7.765, -0.897, -2.781], [-9.318, 1.793, -2.781], [-4.659, -0.897, -2.781], [-6.212, 1.793, -2.781], [-1.553, 4.483, -2.781], [-3.106, 1.793, -2.781], [-9.318, 0.0, -2.193], [-6.212, 0.0, -2.193], [-7.765, 2.69, -2.193], [-3.106, 0.0, -2.193], [-4.659, 2.69, -2.193], [0.0, 0.0, -2.193], [-1.553, 2.69, -2.193], [-9.318, 0.0, -0.294], [-6.212, 0.0, -0.294], [-7.765, 2.69, -0.294], [-3.106, 0.0, -0.294], [-4.659, 2.69, -0.294], [0.0, 0.0, -0.294], [-1.553, 2.69, -0.294], [0.0, 1.793, 0.294], [-7.765, -0.897, 0.294], [-9.318, 1.793, 0.294], [-4.659, -0.897, 0.294], [-6.212, 1.793, 0.294], [-1.553, 4.483, 0.294], [-3.106, 1.793, 0.294], [0.0, 1.793, 2.193], [-7.765, -0.897, 2.193], [-9.318, 1.793, 2.193], [-4.659, -0.897, 2.193], [-6.212, 1.793, 2.193], [-1.553, 4.483, 2.193], [-3.106, 1.793, 2.193], [-9.318, 0.0, 2.781], [-6.212, 0.0, 2.781], [-7.765, 2.69, 2.781], [-3.106, 0.0, 2.781], [-4.659, 2.69, 2.781], [0.0, 0.0, 2.781], [-1.553, 2.69, 2.781], [-9.314, -0.0, 4.678], [-6.208, 0.003, 4.68], [-7.762, 2.689, 4.673], [-3.104, 0.001, 4.676], [-4.658, 2.691, 4.677], [0.002, -0.002, 4.67], [-1.554, 2.691, 4.678], [0.002, 1.789, 5.269], [-7.76, -0.9, 5.273], [-9.316, 1.797, 5.272], [-4.654, -0.897, 5.278], [-6.212, 1.797, 5.279], [-1.549, 4.487, 5.273], [-3.108, 1.793, 5.276], [-3.114, 1.791, 7.174], [-1.543, 4.489, 7.168], [-7.757, -0.901, 7.17], [-6.218, 1.797, 7.178], [-9.314, 1.802, 7.167], [0.002, 1.787, 7.162], [-4.648, -0.898, 7.178], [-9.316, 0.006, 7.742], [-6.204, 0.002, 7.762], [-1.552, 2.692, 7.746], [-3.091, -0.001, 7.776], [-7.77, 2.689, 7.789], [-4.667, 2.688, 7.777], [-10.862, 2.689, 7.786], [-9.316, -0.008, 9.609], [-6.2, -0.011, 9.652], [-1.556, 2.683, 9.624], [-3.088, -0.012, 9.683], [-4.675, 2.674, 9.688], [-7.775, 2.677, 9.706], [-10.861, 2.68, 9.7], [-7.775, -0.871, 10.274], [0.002, 1.827, 10.275], [-4.646, -0.899, 10.297], [-3.098, 1.802, 10.29], [-1.527, 4.444, 10.35], [-6.236, 1.762, 10.349], [-9.323, 1.736, 10.385], [-7.903, 3.007, 12.482], [-10.646, -2.36, 12.49], [-5.216, 3.017, 12.53], [-7.896, 0.364, 12.577], [-10.678, 0.357, 12.577], [-5.203, 0.35, 12.576], [-2.522, 0.353, 12.502], [-2.558, 3.065, 12.548], [-9.27, -1.046, 14.179], [-6.488, -1.05, 14.311], [-1.252, 1.658, 14.21], [-9.244, 1.702, 14.29], [-6.516, 1.692, 14.393], [-3.876, 4.371, 14.359], [-3.937, 1.678, 14.372], [-1.174, 4.39, 14.286], [-2.486, 0.334, 16.144], [-7.949, 0.324, 16.112], [-2.483, 3.019, 16.125], [-7.951, 3.031, 16.141], [-5.208, 0.328, 16.269], [-10.657, 0.327, 16.036], [-5.208, 3.023, 16.271], [-10.661, -2.346, 16.064], [-6.68, 1.676, 17.935], [-1.075, 4.359, 17.971], [-6.673, -1.016, 17.961], [-1.082, 1.696, 17.988], [-3.702, 1.687, 17.989], [-9.423, 1.671, 17.916], [-3.697, 4.355, 17.993], [-9.423, -1.003, 17.948], [-5.216, 0.328, 19.664], [-10.648, 0.335, 19.854], [-5.219, 3.015, 19.698], [-10.638, -2.355, 19.832], [-7.958, 0.333, 19.75], [-2.502, 3.017, 19.917], [-7.952, 3.019, 19.761], [-2.49, 0.333, 19.858], [-9.217, 1.682, 21.67], [-4.011, 4.396, 21.607], [-9.198, -1.0, 21.663], [-4.009, 1.639, 21.628], [-6.58, 1.655, 21.622], [-1.085, 4.407, 21.665], [-6.58, -1.003, 21.605], [-1.063, 1.651, 21.664]]}}], "notes_on_the_results": {"notes": ["the search could add or remove atoms at the chemical potentials given, as if from a reservoir, and the interface energy includes what that gained; had the two crystals been their only source, with pure elements left over, the same cells would give 2.36 J/m², or less if those elements reacted in turn"]}, "run_times": ["structure search with the learned potential PET-MAD, 4 runs (78 to 190 atoms): 589 to 1,313 s each on 16 vCPUs (AMD EPYC).", "r²SCAN relaxation in our DFT code, 3 runs (78 to 190 atoms): 230 to 761 s each on 16 vCPUs (AMD EPYC, Intel Xeon).", "r²SCAN single point in our DFT code (78 atoms): 390 s on 16 vCPUs (AMD EPYC).", "r²SCAN single point in our DFT code, 2 runs (78 to 190 atoms): 54 to 423 s each on 16 vCPUs (AMD EPYC)."]}